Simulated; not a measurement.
{"series": "Loss of OEt from Hf(OEt)3Z as a radical, in the gas", "what_changes": "the ligand Z, which stays", "about": "These values are gathered from the members' own records, and the series may have further members that aren't given here. A pair of members is compared in the methods that have both. The methods disagree on it if two put it in opposite orders, each by more than any stated margin, and it's otherwise too close to tell if one is within that margin. Signs are counted likewise. A percentage is null where the mean size is within the margin. Agreement between methods doesn't show that they're right.", "quantities": [{"quantity": "the reaction's enthalpy at 298 K, in kJ/mol", "methods_and_checks": ["Single points, in Gaussian bases, on PBE0-D3(BJ) structures, with shared vibrational and spin–orbit terms. CCSD(T) is in a triple-zeta basis, with MP2's correction to quadruple zeta. A member may never have been made. The check that follows covers only the members that are marked as within it. On 30 measured transition metals' bond enthalpies (nearly all to F, Cl or methyl, and none of them to Zr or Hf), ωB97M-V is off by a mean of 18 kJ/mol (4.8%), and passes the marks that were set beforehand."], "members": [{"member": "HfCp(OEt)3 (Z = Cp)", "ωB97M-V": 465.0, "PBE0-D3(BJ)": 444.4, "r²SCAN-D4": 443.9, "ωB97M(2)": 470.1, "CCSD(T)": 479.1}, {"member": "Hf(MeCp)(OEt)3 (Z = MeCp, methylcyclopentadienyl)", "ωB97M-V": 466.7, "PBE0-D3(BJ)": 444.7, "r²SCAN-D4": 444.6, "ωB97M(2)": 471.3, "CCSD(T)": 480.5}, {"member": "Hf(OEt)4 (Z = OEt, ethoxo)", "ωB97M-V": 484.5, "PBE0-D3(BJ)": 463.8, "r²SCAN-D4": 459.4, "ωB97M(2)": 487.3, "CCSD(T)": 499.3}], "agreement": {"margin": 4.0, "all methods": {"on_each_member's_sign": {"agree": 3, "disagree": 0}, "on_each_pair's_order": {"agree": 2, "disagree": 0, "too_close_to_tell": 1}}, "PBE0-D3(BJ) against ωB97M-V": {"on_each_member's_sign": {"agree": 3, "disagree": 0}, "on_each_pair's_order": {"agree": 2, "disagree": 0, "too_close_to_tell": 1}, "mean_difference": -21.1, "mean_absolute_difference_as_percent_of_the_mean_size": 4.5, "mean_absolute_difference_in_changes_between_members_as_percent_of_their_mean_size": 7.2}, "r²SCAN-D4 against ωB97M-V": {"on_each_member's_sign": {"agree": 3, "disagree": 0}, "on_each_pair's_order": {"agree": 2, "disagree": 0, "too_close_to_tell": 1}, "mean_difference": -22.8, "mean_absolute_difference_as_percent_of_the_mean_size": 4.8, "mean_absolute_difference_in_changes_between_members_as_percent_of_their_mean_size": 20.5}, "ωB97M(2) against ωB97M-V": {"on_each_member's_sign": {"agree": 3, "disagree": 0}, "on_each_pair's_order": {"agree": 2, "disagree": 0, "too_close_to_tell": 1}, "mean_difference": 4.17, "mean_absolute_difference_as_percent_of_the_mean_size": 0.9, "mean_absolute_difference_in_changes_between_members_as_percent_of_their_mean_size": 11.8}, "CCSD(T) against ωB97M-V": {"on_each_member's_sign": {"agree": 3, "disagree": 0}, "on_each_pair's_order": {"agree": 2, "disagree": 0, "too_close_to_tell": 1}, "mean_difference": 14.2, "mean_absolute_difference_as_percent_of_the_mean_size": 3.0, "mean_absolute_difference_in_changes_between_members_as_percent_of_their_mean_size": 5.1}}}, {"quantity": "the length of the bond that breaks, in Å", "methods_and_checks": ["Relaxed in PBE0-D3(BJ), in the DFT code. On 33 measured gas-phase bond lengths, PBE0-D3(BJ) is off by a mean of 0.009 Å (0.5%), and passes the marks that were set beforehand."], "members": [{"member": "HfCp(OEt)3 (Z = Cp)", "PBE0-D3(BJ)": 1.928}, {"member": "Hf(MeCp)(OEt)3 (Z = MeCp, methylcyclopentadienyl)", "PBE0-D3(BJ)": 1.929}, {"member": "Hf(OEt)4 (Z = OEt, ethoxo)", "PBE0-D3(BJ)": 1.918}]}]}